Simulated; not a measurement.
{"material": "K on InGaAs₂(001)", "family": "semiconductors under one contact", "design": {"semiconductor": "InGaAs2", "face": "(001)", "contact": "K"}, "name": "K on InGaAs₂(001)", "semiconductor": "InGaAs2", "semiconductor_face": "(001)", "contact": "K", "contact_structure": "bcc", "contact_space_group": "Im-3m", "spin": "none, so any magnetic order is left out", "terminating_element": null, "segregated_element": null, "method": "Periodic cells of alternating semiconductor and contact, each with two interfaces and its own orientation of the contact, which takes the strain. The learned potential PET-MAD chose each cell's endings and arrangement. Our DFT code then relaxed all but the semiconductor's middle in r²SCAN (PAW, 480 eV). A barrier joins r²SCAN's Fermi level to the bulk's HSE06 band edges through the electrostatic potential in that middle, with spin–orbit coupling in the valence edge. It and the interface energy are means of the cell's two interfaces. The interface energy is against the bulk semiconductor and the strained contact, whose strain energy is the learned potential's, at the chemical potentials given, which are in the middle of any range that is left free, and against the pure element for any added atoms. That with no reservoir has each cell at the potentials that favour it least, of those that the two crystals allow with the difference between the two mixed elements held as given. A relaxation has settled once its forces are under 0.12 eV/Å and the next step promises under 0.03 eV, or once they are under 0.35 eV/Å and two steps have gained under 0.03 eV.", "check_against_measurements": {"summary": "The calculated electron barriers were compared with 84 published values, for cleanly laid metals and a few silicides on 16 semiconductors, and their difference between two semiconductors under one contact was 0.42 eV off (root mean square), or 0.38 eV without two partly finished cases. Diamond, SiC, GaN and ZnO were then set aside, as their barriers had been 0.6 to 1.2 eV off in separate checks of changing the contact, and on the other eleven it was 0.30 eV off, against 0.58 eV for predicting none, with barriers that were 0.16 eV too low on average, and nearly 0.4 eV on ZnS, ZnTe and CdTe. The difference between two contacts on one III–V crystal was worse than predicting none, and so was that between two nitrides or other such compounds on Si or Ge. On Ge, counting a later comparison, six of the seven contacts that were calculated under 0.35 eV measure 0.49 to 0.60. The ordered alloys, InAs, GaSb, AlSb, AlP, BP, BAs, BeTe, CdSe, the polar faces of CdS, compound contacts on any of these but Si and Ge, hole barriers, interface energies and the effect of changing the face are unchecked.", "properties": {"electron barrier": {"bar": "missed, with an error in a change of 0.42 eV, against a bar of 0.40 and 1.50 for predicting no change, once two partly finished cases are counted", "least_change_taken_as_resolved": "0.45 eV"}}, "failed": {"a barrier's change between two contacts on one III–V crystal": "an error in a change of 0.22 eV, against a bar of 0.40 and 0.17 for predicting no change", "a barrier's change between two nitrides or other such compounds on Si or Ge": "an error in a change of 0.36 eV, against a bar of 0.40 and 0.26 for predicting no change"}}, "notes": ["arsenic's chemical potential is against its layers as r²SCAN relaxed them, which lie much further apart than in grey arsenic", "every interface is clean and at 0 K; the search lets the outer 3 to 4 Å of each crystal mix, which for a reactive metal can take up most or all of the contact, as that may be only 11 Å thick", "the search is short and can miss the lowest arrangement, and the barriers have no image lowering or band bending", "the k-mesh is shifted to leave out the zone's centre, so states at a band's very edge aren't sampled; a negative barrier means that the Fermi level lies in the band, and its size is rough", "VASP supplied the band edges' small steps from the k-mesh to the true extrema, and the spin–orbit shift", "the two mixed elements' chemical potentials differ as the energies of formation of InAs and GaAs do, or as nearly as the contact allows", "InGaAs₂ is an ordered crystal, which stands for the alloy with equal parts"], "caution": "Some of these results are doubtful; see the notes after them.", "electron_barrier_eV": -0.19, "hole_barrier_eV": 0.71, "hse06_band_gap_eV": 0.52, "interface_energy_J_per_m2": -0.42, "interface_energy_with_no_reservoir_J_per_m2": -0.17, "values_are": "means over the cells", "cells_without_a_result": 0, "barrier_standard_error_eV": 0.22, "barrier_standard_error_is": "from the difference between a cell's two interfaces", "chemical_potentials_against_the_elements_eV": {"In": -0.36, "Ga": -0.49, "As": -0.36, "K": 0.0}, "cells": [{"contact_face": "(211)", "contact_strains_percent": [5.8, -6.7], "area_angstrom2": 69.0, "formula": "As38Ga16In16K16", "electron_barrier_eV": -0.19, "hole_barrier_eV": 0.71, "interface_energy_J_per_m2": -0.42, "rough_electron_barriers_at_the_semiconductors_upper_and_lower_faces_from_the_field_in_its_middle_eV": [0.03, -0.41], "k_mesh": [4, 4, 1], "largest_force_eV_per_angstrom": 0.048, "relaxation_settled": true, "thickest_mixed_layer_angstrom": 2.6, "contact_atoms": 16, "contact_atoms_over_3.6_angstrom_from_the_semiconductors": 2, "structure_from_the_learned_potential": {"lattice_angstrom": [[-8.308, 0.0, 0.0], [-4.154, -8.308, 0.0], [3.236, 5.327, 39.49]], "species": ["K", "As", "K", "K", "K", "K", "As", "As", "As", "As", "In", "In", "In", "In", "As", "As", "As", "As", "Ga", "Ga", "Ga", "Ga", "As", "As", "As", "As", "In", "In", "In", "In", "As", "As", "As", "As", "Ga", "Ga", "Ga", "Ga", "As", "As", "As", "As", "In", "In", "In", "In", "As", "As", "As", "As", "Ga", "Ga", "Ga", "Ga", "As", "As", "As", "As", "In", "In", "In", "In", "As", "As", "As", "As", "Ga", "Ga", "Ga", "Ga", "As", "As", "As", "As", "K", "K", "K", "K", "As", "K", "K", "K", "K", "K", "K", "K"], "cartesian_positions_angstrom": [[-9.422, -2.356, -18.123], [-3.012, -3.681, -15.868], [-9.143, -5.858, -14.549], [-8.711, -2.108, -14.175], [-4.27, -5.428, -13.265], [-4.088, -1.784, -13.082], [-11.218, -8.266, -11.939], [-7.109, -4.197, -11.9], [-5.439, -8.255, -11.884], [-9.619, -4.17, -11.779], [-6.472, -2.074, -10.297], [-6.271, -6.226, -10.267], [-10.382, -6.262, -10.249], [-1.851, -2.045, -10.21], [-4.172, -2.061, -8.896], [-4.17, -6.146, -8.677], [-8.32, -6.328, -8.65], [-8.28, -2.066, -8.452], [-8.311, -4.224, -7.236], [-4.157, -4.084, -7.351], [-4.163, -0.066, -7.325], [-0.002, 0.08, -7.234], [-2.107, -4.152, -5.931], [-6.203, -4.152, -5.932], [-6.214, 0.0, -5.92], [-2.102, -0.005, -5.925], [-10.385, -6.231, -4.323], [-6.231, -6.231, -4.323], [-6.231, -2.077, -4.323], [-2.077, -2.077, -4.323], [-8.308, -6.231, -2.726], [-4.154, -6.231, -2.726], [-4.154, -2.077, -2.726], [-8.308, -2.077, -2.726], [-8.308, -4.154, -1.363], [-4.154, -4.154, -1.363], [-4.154, 0.0, -1.363], [0.0, 0.0, -1.363], [-2.077, -4.154, 0.0], [-6.231, -4.154, 0.0], [-6.231, 0.0, 0.0], [-2.077, 0.0, 0.0], [-10.385, -6.231, 1.597], [-6.231, -6.231, 1.597], [-6.231, -2.077, 1.597], [-2.077, -2.077, 1.597], [-8.308, -6.231, 3.195], [-4.154, -6.231, 3.195], [-4.154, -2.077, 3.195], [-8.308, -2.077, 3.195], [-8.308, -4.154, 4.557], [-4.154, -4.154, 4.557], [-4.154, 0.0, 4.557], [0.0, 0.0, 4.557], [-2.077, -4.223, 5.904], [-6.229, -4.195, 5.935], [-6.231, 0.038, 5.953], [-2.076, 0.063, 5.906], [-2.078, -2.082, 7.35], [-6.233, -2.091, 7.476], [-6.234, -6.234, 7.62], [-10.391, -6.22, 7.635], [-4.087, -2.07, 8.983], [-8.376, -2.068, 8.986], [-8.302, -6.222, 9.28], [-4.168, -6.217, 9.28], [-8.327, -3.991, 10.504], [-4.133, -3.984, 10.506], [-4.066, -0.145, 10.514], [-0.107, -0.144, 10.514], [-6.229, -3.327, 11.856], [-6.237, -0.727, 11.881], [-10.385, -4.602, 11.94], [-2.089, -0.149, 11.985], [-8.004, -6.126, 13.082], [-4.465, -6.13, 13.057], [-8.594, -2.13, 13.602], [-3.891, -2.129, 13.638], [-10.393, -4.55, 14.593], [-10.388, -7.747, 15.533], [-2.128, 0.104, 17.78], [-8.453, -4.148, 17.285], [-10.318, -9.106, 19.749], [-4.138, -4.191, 17.188], [-5.928, -4.761, 21.969], [-9.854, -0.609, 22.172]]}, "structure_relaxed_in_r2scan": {"lattice_angstrom": [[-8.308, 0.0, 0.0], [-4.154, -8.308, 0.0], [3.139, 5.322, 39.41]], "species": ["K", "As", "K", "K", "K", "K", "As", "As", "As", "As", "In", "In", "In", "In", "As", "As", "As", "As", "Ga", "Ga", "Ga", "Ga", "As", "As", "As", "As", "In", "In", "In", "In", "As", "As", "As", "As", "Ga", "Ga", "Ga", "Ga", "As", "As", "As", "As", "In", "In", "In", "In", "As", "As", "As", "As", "Ga", "Ga", "Ga", "Ga", "As", "As", "As", "As", "In", "In", "In", "In", "As", "As", "As", "As", "Ga", "Ga", "Ga", "Ga", "As", "As", "As", "As", "K", "K", "K", "K", "As", "K", "K", "K", "K", "K", "K", "K"], "cartesian_positions_angstrom": [[-9.607, -2.299, -18.214], [-2.985, -3.667, -15.818], [-9.1, -5.853, -14.596], [-8.667, -2.098, -14.193], [-4.287, -5.451, -13.28], [-4.062, -1.739, -13.197], [-11.196, -8.27, -11.916], [-7.095, -4.194, -11.878], [-5.442, -8.278, -11.858], [-9.621, -4.183, -11.779], [-6.468, -2.078, -10.302], [-6.269, -6.236, -10.271], [-10.389, -6.264, -10.254], [-1.854, -2.061, -10.212], [-4.174, -2.071, -8.873], [-4.174, -6.143, -8.669], [-8.319, -6.335, -8.645], [-8.28, -2.067, -8.453], [-8.31, -4.227, -7.251], [-4.159, -4.086, -7.349], [-4.158, -0.078, -7.328], [-0.002, 0.083, -7.248], [-2.103, -4.151, -5.935], [-6.21, -4.154, -5.93], [-6.213, 0.001, -5.924], [-2.099, -0.004, -5.926], [-10.385, -6.231, -4.323], [-6.231, -6.231, -4.323], [-6.231, -2.077, -4.323], [-2.077, -2.077, -4.323], [-8.308, -6.231, -2.726], [-4.154, -6.231, -2.726], [-4.154, -2.077, -2.726], [-8.308, -2.077, -2.726], [-8.308, -4.154, -1.363], [-4.154, -4.154, -1.363], [-4.154, 0.0, -1.363], [0.0, 0.0, -1.363], [-2.077, -4.154, 0.0], [-6.231, -4.154, 0.0], [-6.231, 0.0, 0.0], [-2.077, 0.0, 0.0], [-10.385, -6.231, 1.597], [-6.231, -6.231, 1.597], [-6.231, -2.077, 1.597], [-2.077, -2.077, 1.597], [-8.308, -6.231, 3.195], [-4.154, -6.231, 3.195], [-4.154, -2.077, 3.195], [-8.308, -2.077, 3.195], [-8.308, -4.154, 4.557], [-4.154, -4.154, 4.557], [-4.154, 0.0, 4.557], [0.0, 0.0, 4.557], [-2.077, -4.224, 5.898], [-6.231, -4.195, 5.93], [-6.232, 0.04, 5.951], [-2.076, 0.07, 5.904], [-2.077, -2.08, 7.354], [-6.23, -2.091, 7.486], [-6.232, -6.226, 7.639], [-10.386, -6.215, 7.651], [-4.088, -2.062, 8.971], [-8.373, -2.064, 8.97], [-8.304, -6.21, 9.28], [-4.16, -6.209, 9.279], [-8.333, -3.963, 10.513], [-4.127, -3.963, 10.512], [-4.066, -0.148, 10.51], [-0.093, -0.15, 10.509], [-6.231, -3.331, 11.842], [-6.233, -0.704, 11.851], [-10.383, -4.602, 11.938], [-2.079, -0.204, 11.946], [-7.979, -6.132, 13.074], [-4.475, -6.143, 13.054], [-8.558, -2.115, 13.676], [-3.905, -2.106, 13.665], [-10.391, -4.54, 14.53], [-10.396, -7.722, 15.598], [-2.075, 0.098, 17.823], [-8.467, -4.12, 17.277], [-10.2, -9.177, 19.888], [-4.159, -4.124, 17.091], [-6.103, -4.862, 21.926], [-9.772, -0.7, 22.083]]}}], "notes_on_the_results": {"notes": ["in cell 1 the two interfaces together are rich in the semiconductor's anions, as the search could choose among a face's endings and add atoms; a real contact with fewer to draw on could have another barrier", "at electron barriers under 0.17 eV the Fermi level is inside r²SCAN's own conduction band, whose electrons may hold the barrier up", "in its cell the two crystals have mixed, so the interface isn't abrupt: the barrier there is that of the mixed layer found, and not of the contact's own crystal and face, and the interface energy includes the heat of that reaction, as far as this thin cell and short search let it go", "the search could add or remove atoms at the chemical potentials given, as if from a reservoir, and the interface energy includes what that gained; had the two crystals been their only source, with pure elements left over or the alloy's proportions shifted, the same cells would give −0.17 J/m², or less if those elements reacted in turn", "in cell 1 the thin contact has sheared, changed its structure or lost its order, as most atoms in its middle have left its crystal's sites, and the interface energy includes what that gained", "along (001) this ordered alloy is a stack of pure planes, and the search tried only three of each face's four endings, so which parent compound's layer meets the contact, and a surplus of up to a plane, may come from that limit or from only a slight preference", "the calculated gap is 0.2 to 0.4 eV narrower than the measured one"]}, "run_times": ["structure search with the learned potential PET-MAD, 2 runs (76 to 86 atoms): 292 to 451 s each on 16 vCPUs (AMD EPYC).", "r²SCAN relaxation in our DFT code (86 atoms): 77 s on 16 vCPUs (AMD EPYC).", "r²SCAN single point in our DFT code (86 atoms): 801 s on 16 vCPUs (Intel Xeon)."]}